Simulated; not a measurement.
{"formula": "AgZn3InS5", "space_group": "P1", "property": "point defect", "of": {"defect": "Sr on Ag's site", "site": ["Ag", "1a", 0.498, 0.5224, 0.6046]}, "method": {"name": "HSE06 supercell at one k-point, with the atoms held where r²SCAN left them after a search in PBEsol, and corrected for its size", "program": "VASP 6.6.1, with our DFT code for the band gap and the permittivities, and pydefect 0.10.1 for the correction", "known_error": "Twenty donors' levels were 0.13 eV from measured ones on average, but the eight deeper than 0.1 eV were 0.3 off and the worst 1.2."}, "notes": ["Charges from +1 to −1 were calculated, in a supercell of 80 atoms whose images lie 12.2 Å apart. There, at one mean-value k-point, away from Γ, VASP relaxed twelve defect structures with PBEsol, and then, with r²SCAN, the best at each charge that the defect held. A relaxation stops, often at its first step in the second functional, once it is predicted to gain under 4 meV more in the first or 8 meV in the second, and that gain is counted. One that runs out of steps may have up to 50 meV left. The size correction (after Kumagai and Oba) uses a static permittivity of 8.7 to 9.1 by axis. Of two sites it is on the one that is lowest at a charge of +1, by 0.15 eV in PBEsol. Its other charges were started only there, and on another site its levels may differ.", "Only the nearest neighbours are listed, so longer bonds may be left out.", "The remaining notes are on the crystal's structure and ground state.", "r²SCAN puts Cu's and Ag's filled d levels too high, so such a compound's gap is typically 0.6 to 1.1 eV too narrow, and can close."], "caution": "Some of these results are doubtful; see the notes after them.", "structure": {"cell": {"a": 6.433, "b": 6.788, "c": 10.397, "alpha": 70.84, "beta": 89.95, "gamma": 89.91}, "sites": [["Ag", "1a", 0, 0, 0], ["Ag", "1a", 0.498, 0.5224, 0.6046], ["Zn", "1a", 0.0013, 0.1942, 0.5921], ["Zn", "1a", 0.4951, 0.9396, 0.7926], ["Zn", "1a", 0.4966, 0.3366, 0.0077], ["Zn", "1a", 0.496, 0.1272, 0.4069], ["Zn", "1a", 0.9893, 0.3921, 0.2111], ["Zn", "1a", 0.9945, 0.8012, 0.4052], ["In", "1a", 0.4966, 0.7371, 0.1987], ["In", "1a", 0.9962, 0.603, 0.803], ["S", "1a", 0.3585, 0.8151, 0.3969], ["S", "1a", 0.3602, 0.1768, 0.5982], ["S", "1a", 0.3605, 0.3867, 0.2072], ["S", "1a", 0.3802, 0.6019, 0.8181], ["S", "1a", 0.3932, 0.0177, 0.9891], ["S", "1a", 0.8579, 0.9498, 0.785], ["S", "1a", 0.8591, 0.3456, 0.0143], ["S", "1a", 0.8622, 0.1266, 0.4004], ["S", "1a", 0.8807, 0.7168, 0.2165], ["S", "1a", 0.8926, 0.5239, 0.596]], "relaxed_in": "r²SCAN", "starting_structure": "a calculated one from the Materials Project"}, "values": {"host_band_gap_eV": 2.41, "stable_charges": [1, 0], "further_charges_may_be_stable": true, "transition_levels": [{"charges": "+1/0", "above_valence_band_eV": 2.37, "below_conduction_band_eV": 0.03, "kind": "shallow donor"}]}, "ground_state": {"method": "r²SCAN", "program": "our DFT code", "energy_above_hull_meV_per_atom": 15, "magnetic_order": "none"}, "notes_on_the_results": {"notes": ["VASP then ran HSE06 on three of the defect's structures and on the perfect cell, with the atoms held. Those are the states that were stable in r²SCAN or might become so, and the hybrid hasn't tested any other charge. The valence-band top is the perfect cell's highest level, moved by r²SCAN's step from its k-point to the true top, and the gap of 2.4 eV is HSE06's by our DFT code.", "As the Fermi level rises through the gap, the defect's charge goes from +1 to 0. (+1/0) is shallow: no deeper state of its electron was found, and a hydrogen-like model with a calculated band mass of 0.2 free-electron masses binds it by roughly 0.034 eV. No negative state was found to be stable in the gap (but no starting structure put a second electron into the first one's distortion).", "Counting from the valence-band top, the study from r²SCAN's energies, in the same gap, has (+1/0) at 2.32 eV. That study's energy at a charge of 0 isn't plain r²SCAN's, whose self-interaction tends to spread a carrier. The trapped electron's energy is taken from its orbital, as calculated in the same structure without that carrier. Not all of that study's levels are settled.", "At a charge of +1, it has 5 S at 2.77 to 3.30 Å, where Ag had 4 S at 2.53 to 2.57 Å, and lies 0.4 Å off the site.", "At a charge of −1 the extra electrons spread widely from each of the search's usual starting structures that settled in PBEsol, whose conduction band lies too low. So four distorted starting structures were relaxed again at a k-point where that band lies 0.40 eV higher. The lowest structure that kept those electrons localised was relaxed in r²SCAN at the usual k-point, and kept them there too.", "A shallow level's depth isn't the hybrid's own, since the model takes its mass and permittivity from the study in r²SCAN. HSE06 often makes so wide a gap too narrow, by a few tenths of an eV or, in the widest, by over 2 eV, so levels may lie further from one edge or both than is given, and one just inside the true gap may be missed."]}, "run_times": {"this_property": ["Our DFT code, r²SCAN single point (20 atoms, 24 k-points): 15 s on 4 vCPUs (AMD EPYC).", "Our DFT code, HSE06 single point (20 atoms, 24 k-points): 79 s on 32 vCPUs (AMD EPYC).", "Our DFT code, r²SCAN single point with band energies (20 atoms, 54 k-points, bands at 4 k-points): 31 s on 4 vCPUs (AMD EPYC).", "Our DFT code, r²SCAN DFPT Γ-point phonons, permittivity and Born charges with their ground state (20 atoms, 36 k-points, further k-points of its own for the field's response): 11 s on one H100 GPU.", "pydefect, finite-size charge corrections, 21 runs: 1 to 3 s each on 4 vCPUs (AMD EPYC), summing to 43 s.", "Its runs, timed or not, include those on the perfect crystal, and the semilocal search for the defect's structures."]}}